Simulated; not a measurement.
{"formula": "SnS", "space_group": "Pnma", "property": "point defect", "of": {"defect": "interstitial Sn"}, "method": {"name": "HSE06 supercell at one k-point, with the atoms held where r²SCAN+rVV10 left them after a search in PBEsol, and corrected for its size", "program": "VASP 6.6.1, with our DFT code for the band gap and the permittivities, our DFT code for the step to the valence-band top, and pydefect 0.10.1 for the correction", "known_error": "This sort of defect wasn't checked systematically, but donors' levels deeper than 0.1 eV were 0.3 eV from measured ones on average, and anion vacancies' 0.5 eV. Any check of this hybrid's levels against measurement, here or in the notes, used r²SCAN's step from the supercell's highest filled level to the valence-band top. None was repeated with the hybrid's own step, which is used here. That step is calculated in our DFT code, and is taken to be the same in VASP. At its one k-point the perfect supercell has relaxed to a structure that differs by 0.10 Å (root mean square) from the crystal's own cell. The band edges are that cell's, and the supercell's may differ, so the levels' places in the gap are less sure."}, "notes": ["Charges from +4 to −2 were calculated, in a supercell of 48 atoms whose images lie 9.7 Å apart. There, at one mean-value k-point, away from Γ, VASP relaxed 31 defect structures with PBEsol, and then, with r²SCAN+rVV10, the best at each charge that the defect held. A relaxation stops, often at its first step in the second functional, once it is predicted to gain under 4 meV more in the first or 8 meV in the second, and that gain is counted. One that runs out of steps may have up to 50 meV left. The size correction (after Kumagai and Oba) uses a static permittivity of 23 to 33 by axis."], "caution": "Some of these results are doubtful; see the notes after them.", "structure": {"cell": {"a": 11.176, "b": 3.956, "c": 4.444}, "sites": [["Sn", "4c", 0.1186, 0.25, 0.1289], ["S", "4c", 0.3501, 0.25, 0.0154]], "relaxed_in": "r²SCAN+rVV10", "starting_structure": "a measured one from the Crystallography Open Database"}, "values": {"host_band_gap_eV": 1.18, "stable_charges": [4, 3, 2, 0, -2], "transition_levels": [{"charges": "+4/+3", "above_valence_band_eV": 0.16, "below_conduction_band_eV": 1.02}, {"charges": "+3/+2", "above_valence_band_eV": 0.17, "below_conduction_band_eV": 1.01}, {"charges": "+2/0", "above_valence_band_eV": 0.77, "below_conduction_band_eV": 0.41}, {"charges": "0/-2", "above_valence_band_eV": 1.11, "below_conduction_band_eV": 0.07}]}, "ground_state": {"method": "r²SCAN+rVV10", "program": "our DFT code", "energy_above_hull_meV_per_atom": 0, "magnetic_order": "none"}, "notes_on_the_results": {"notes": ["VASP then ran HSE06 on seven of the defect's structures and on the perfect cell, with the atoms held. Those are the states that were stable in r²SCAN or might become so, and the hybrid hasn't tested any other charge. The valence-band top is the perfect cell's highest level, moved by HSE06's own step from its k-point to the true top, and the gap of 1.2 eV is HSE06's by our DFT code. These values leave out spin–orbit coupling, which narrows the ground state's gap by 0.02 eV. The step from the perfect cell's highest filled level to the valence-band top is 0.44 eV, by two HSE06 runs in our DFT code on r²SCAN+rVV10's structures: the perfect supercell at its one k-point, and the crystal's own cell on a k-mesh. Having only one k-point shifts that level, usually downwards through the exact exchange, and counting the step from it cancels that error.", "As the Fermi level rises through the gap, the defect's charge goes from +4 to +3, then +2, then 0, then −2. (+4/+3) lies 0.16 eV above the valence-band top and 1.02 eV below the conduction-band bottom. (+3/+2) lies 0.17 eV above the valence-band top and 1.01 eV below the conduction-band bottom. (+2/0) lies 0.77 eV above the valence-band top and 0.41 eV below the conduction-band bottom. It takes more than one electron at once (negative U), and there the charge +1 lies 0.19 eV higher. (0/−2) lies 1.11 eV above the valence-band top and 0.07 eV below the conduction-band bottom. It takes more than one electron at once (negative U), and there the charge −1 lies 0.28 eV higher.", "Counting from the valence-band top, the study from r²SCAN+rVV10's energies, in the same gap, has (+4/+3) at 0.11 eV; (+3/+2) at 0.16 eV; (+2/0) at 0.74 eV; (0/−2) at 1.13 eV.", "At a charge of +2, it has 3 S at 2.56 to 2.84 Å and 3 Sn at 2.88 to 2.98 Å, and one S atom has moved 0.8 Å away from it. At a charge of +3, with one unpaired electron and 45% of the atoms' spin on three Sn and one S, it has 3 S at 2.53 to 2.74 Å and 3 Sn at 2.84 to 2.97 Å, and one S atom has moved 0.8 Å away from it. At a charge of 0, it has 2 S at 2.59 to 2.74 Å and 3 Sn at 2.89 to 2.96 Å, and one Sn atom has moved 1.1 Å away from it. At a charge of +4, it has 3 S at 2.48 to 2.68 Å and 2 Sn at 2.80 to 2.91 Å. At a charge of −2, it has 1 S at 2.47 Å and 3 Sn at 2.88 Å, and one S atom has moved 2.3 Å away from it.", "That near the valence-band top, and at so high a charge, (+4/+3) and (+3/+2) may not lie in the gap at all, given the error of the correction for the cell's size. That near the conduction-band bottom, and at so high a charge, (0/−2) may not lie in the gap at all, given the error of the correction for the cell's size.", "Each charge's spin was chosen in PBEsol, at a k-point that splits degenerate levels, so a higher one may be the true one. At a charge of −2 it has pushed one S so far that it may have taken that atom's site, and left that atom as the interstitial. The two may then cost less apart. Only the nearest neighbours are listed, so longer bonds may be left out.", "The charge +3 is stable by only 0.01 eV, which is within this method's error, so it may not be stable at all.", "The remaining notes are on the crystal's structure and ground state.", "At its size, the gap in r²SCAN+rVV10 is typically 20 to 40% too narrow, by our tests, and can be under half the real one."]}, "run_times": {"this_property": ["Our DFT code, r²SCAN single point, 2 runs (8 atoms): 4 s (50 k-points) and 9 s (210 k-points) on 4 vCPUs (Intel Xeon 6975P-C).", "Our DFT code, r²SCAN single point with band energies, 5 runs (8 atoms): from 5 s (50 k-points, bands at 6 k-points) to 11 s (50 k-points, bands at 35 k-points) on 4 vCPUs, summing to 38 s.", "Our DFT code, HSE06 single point with band energies (8 atoms, 72 k-points, bands at 8 k-points): 2.0 min on 16 vCPUs (AMD EPYC).", "Our DFT code, r²SCAN DFPT Γ-point phonons, permittivity and Born charges with their ground state (8 atoms, 120 k-points, 360-point k-mesh for the density and further k-points of its own for the field's response): 6.5 min on 4 vCPUs (Intel Xeon Platinum 8488C).", "pydefect, finite-size charge corrections, 36 runs: 2 to 3 s each on 4 vCPUs (AMD EPYC), summing to 76 s.", "Our DFT code, HSE06 single point of the perfect supercell for the step to the valence-band top (48 atoms, 1 k-point): 14 s on 16 vCPUs (Intel Xeon).", "Our DFT code, HSE06 single point with band edges for the step to the valence-band top (8 atoms, 126 k-points): 14 s on 16 vCPUs (Intel Xeon).", "Its runs, timed or not, include those on the perfect crystal, and the semilocal search for the defect's structures."]}}